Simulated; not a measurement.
{"formula": "Sr2NpMoO6", "space_group": "P2_1/c", "property": "relaxed structure and formation energy", "method": {"name": "r²SCAN+U (U = 2.7 eV on Mo)", "program": "dft", "known_error": "On oxides and halides with a U in our tests, it missed measured formation enthalpies by 0.03 eV per atom and volumes by 1% on average."}, "notes": ["A learned potential took the relaxation's first steps, and DFT finished it. No distortion of lower symmetry was looked for, except any that an order of spins or orbitals brings, so the crystal may be unstable against one.", "The values with spin–orbit coupling rest on a further run, with no atom moved and the spins started along c. All the others leave it out. With Pa to Cm we haven't tested the coupling's effect on the formation energy against measurement, and it can differ much between functionals and between programs.", "The hull is built from a list of measured and predicted phases of these elements, in the same method. Most of those were relaxed by a learned potential and then loosely by DFT, which in a few left the potential's cell as it was.", "The energies of the metals with a U, and of O₂, F₂ and Cl₂, each have a shift that is fitted to measured formation enthalpies.", "A label such as O1 counts that element's sites, in the structure's order.", "Our list of phases has no other structure of this formula, so none was compared.", "A partly filled 5f shell has several states in r²SCAN, and a calculation can end in one that is up to 0.1 eV per atom above the lowest, with another gap and another ranking of the magnetic orders.", "The moments on neptunium are the spins alone, without the orbital moment, which opposes the spin and is usually as large or larger. The real moments on neptunium, and their order, may be quite different, or they may vanish.", "Neptunium has no stable isotope, so this crystal is radioactive.", "With spin–orbit coupling a gap in r²SCAN+U is usually too narrow, so it needn't be nearer the real one than the gap without.", "r²SCAN+U can choose the wrong magnetic order, or give one to a crystal that really has none."], "structure": {"cell": {"a": 5.825, "b": 5.921, "c": 10.103, "beta": 125.02}, "sites": [["Sr", "4e", 0.2597, 0.0395, 0.7504], ["Np", "2a", 0, 0, 0], ["Mo", "2d", 0.5, 0, 0.5], ["O", "4e", 0.1675, 0.0266, 0.2515], ["O", "4e", 0.2535, 0.7077, 0.0443], ["O", "4e", 0.3375, 0.211, 0.0442]], "relaxed_in": "r²SCAN+U (U = 2.7 eV on Mo)", "before_relaxation": {"source": "a calculated one from the Alexandria database", "space_group": "P2_1/c", "cell": {"a": 5.887, "b": 5.974, "c": 10.208, "beta": 125.03}, "sites": [["Sr", "4e", 0.2604, 0.0395, 0.751], ["Np", "2a", 0, 0, 0], ["Mo", "2d", 0.5, 0, 0.5], ["O", "4e", 0.1648, 0.0268, 0.25], ["O", "4e", 0.2547, 0.7104, 0.0462], ["O", "4e", 0.3355, 0.2091, 0.0437]]}}, "values": {"formation_energy_eV_per_atom": -3.082, "energy_above_hull_meV_per_atom": 0, "band_gap_eV": 0.89, "gap_is_direct": false, "least_direct_gap_eV": 0.91, "density_g_per_cm3": 7.03, "volume_Å3_per_atom": 14.27, "magnetic_order": "ferromagnetic", "kind_of_order_is_decided_in_this_method": true, "net_moment_μB_per_formula_unit": 5.0, "formation_energy_with_spin_orbit_eV_per_atom": -3.097, "band_gap_with_spin_orbit_eV": 0.77, "dimensions_of_bonding": 3, "is_polar": false, "nearest_neighbours_Å": {"Mo–O": 2.12, "Np–O": 2.14, "Sr–O": 2.51}, "neighbours": {"Sr": "8 O at 2.51 to 2.93 Å [2 more O at 3.37 to 3.40 Å]", "Np": "6 O (2 at 2.14 and 4 at 2.15 Å) [NpO₆ octahedron]", "Mo": "6 O at 2.12 Å [MoO₆ octahedron]", "O1": "1 Mo at 2.12 Å, 1 Np at 2.14 Å and 2 Sr at 2.51 and 2.63 Å", "O2": "1 Mo at 2.12 Å, 1 Np at 2.15 Å and 3 Sr (1 at 2.53, 1 at 2.80 and 1 at 2.93 Å)", "O3": "1 Mo at 2.12 Å, 1 Np at 2.15 Å and 3 Sr (1 at 2.53, 1 at 2.79 and 1 at 2.92 Å)"}, "shortest_distances_of_other_pairs_Å": {"Sr–Mo": 3.42, "Sr–Np": 3.42}, "lowest_mixture_of_other_formulas": [{"formula": "Sr4Mo3O10", "space_group": "Pbca", "share_of_atoms": 0.567, "formation_energy_eV_per_atom": -2.695, "structure_is_by_analogy": true}, {"formula": "SrNpO3", "space_group": "Pnma", "share_of_atoms": 0.333, "formation_energy_eV_per_atom": -3.522, "structure_is_from": "OQMD"}, {"formula": "NpO2", "space_group": "Fm-3m", "share_of_atoms": 0.1, "formation_energy_eV_per_atom": -3.787, "structure_is_from": "the Materials Project"}], "energy_above_that_mixture_meV_per_atom": -2}, "notes_on_the_results": {"notes": ["Through its 8 O, Sr shares faces with 1 Np and 1 Mo, edges with 4 Sr, 2 Np and 2 Mo, and corners with 6 Sr, 1 Np and 1 Mo. Through its 6 O, Np shares faces with 2 Sr, edges with 4 Sr, and corners with 2 Sr and 6 Mo. Through its 6 O, Mo shares faces with 2 Sr, edges with 4 Sr, and corners with 2 Sr and 6 Np.", "The formation energy is relative to fcc Sr (ferromagnetic in r²SCAN, unlike the real metal; the moments lower that metal by about 8 meV per Sr atom), α-Np, Mo's fitted energy and O₂'s fitted energy.", "Occupations of the d shells' natural orbitals, out of 1 for each spin, with U = 2.7 eV on Mo: Mo, majority 0.96 × 2, 0.95, 0.31 × 2 and minority 0.27 × 2, 0.12, 0.11 × 2.", "The band gap is indirect, from the zone-boundary point k = (0.5, 0, 0) to the zone-boundary point k = (0.5, 0.5, −0.5). Both edges of the gap belong to the majority spin. The least direct gap within one spin lies at the zone-boundary point k = (0.5, 0, 0). r²SCAN puts the filled 5f levels of neptunium too high and the empty ones too low, so the real gap may be much wider than r²SCAN's, as it was by 1.5 to 2 eV in our tests of three dioxides. Here k is in the reciprocal axes of the conventional cell."]}, "run_times": {"relaxation_and_ground_state": ["The learned potential PET-OMat, first guess at the structure, which DFT may not use (20 atoms): 11 s on 4 vCPUs (AMD EPYC).", "r²SCAN+U single point, 4 runs (20 atoms, 36 k-points): from 47 s (spin-polarised, light settings) to 1.7 min (light settings) on 4 vCPUs (Intel Xeon), summing to 4.8 min.", "r²SCAN+U single point, 43 runs (spin-polarised): from 13 s (20 atoms, 54 k-points, light settings) to 4.7 min (40 atoms, 80 k-points) on 16 vCPUs, summing to 52 min.", "r²SCAN+U single point (80 atoms, 18 k-points, spin-polarised, light settings): 10 min on 32 vCPUs (Intel Xeon).", "r²SCAN+U relaxation, 5 runs (spin-polarised): from 48 s (20 atoms, 72 k-points, 2 steps) to 5.6 min (40 atoms, 18 k-points, 7 steps) on 16 vCPUs (Intel Xeon), summing to 12 min.", "r²SCAN+U single point with band energies, 4 runs (20 atoms, spin-polarised): from 30 s (36 k-points, bands at 15 k-points) to 2.1 min (160 k-points, bands at 151 k-points) on 16 vCPUs (Intel Xeon), summing to 5.3 min.", "r²SCAN+U+SOC single point with band energies, 2 runs (20 atoms, 36 k-points): 3.1 min (bands at 15 k-points) and 13 min (with a search for the band edges over many further k-points) on 16 vCPUs (Intel Xeon).", "Together these used 29 vCPU-hours."]}}